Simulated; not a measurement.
{"series": "The size of Li on a site in metals", "what_changes": "the host", "about": "These values are gathered from the members' own records, and the series may have further members that aren't given here. A pair of members is compared in the methods that have both. The methods disagree on it if two put it in opposite orders, each by more than any stated margin, and it's otherwise too close to tell if one is within that margin. Signs are counted likewise. A percentage is null where the mean size is within the margin. Agreement between methods doesn't show that they're right.", "quantities": [{"quantity": "the relaxation volume, in Å³", "methods_and_checks": ["Plane-wave PAW DFT, from supercells' stresses, with each method on its own lattice. On about 4×4×4 k-points the main method (PBEsol, or RPBE in Fe, Co and Ni) missed 63 measured volumes of solutes and vacancies in elemental metals by just over 25% of their mean size on average, with every clear sign right, which narrowly fails a mark that was set beforehand. It was worst in iron and for both vacancies that were checked, whose contractions came out about twice the measured ones. No compound was checked. The series' departures from straight lines depend on the k-mesh, and are unsure."], "members": [{"member": "bcc Fe", "RPBE": 1.4, "PBEsol": -1.4}, {"member": "bcc Mo", "PBEsol": -2.9, "r²SCAN": -2.9, "RPBE": -2.7}, {"member": "bcc Nb", "PBEsol": -2.9, "r²SCAN": -2.7}, {"member": "bcc Ta", "PBEsol": -3.0, "r²SCAN": -3.1, "RPBE": -2.9}, {"member": "bcc W", "PBEsol": -3.0, "r²SCAN": -3.0, "RPBE": -2.9}, {"member": "fcc Ag", "note": "In this host even 6×6×6 k-points leave a solute's relaxation volume somewhat uncertain."}, {"member": "fcc Al", "PBEsol": -0.9, "r²SCAN": 0.0, "RPBE": -0.8}, {"member": "fcc Au", "PBEsol": -3.6, "r²SCAN": -3.8, "RPBE": -3.7}, {"member": "fcc Co", "RPBE": 0.7, "PBEsol": 0.2}, {"member": "fcc Cu", "PBEsol": 0.3, "r²SCAN": 0.4, "RPBE": 0.6}, {"member": "fcc Ir", "PBEsol": -2.6, "r²SCAN": -2.6}, {"member": "fcc Ni", "RPBE": 0.1, "PBEsol": -0.2}, {"member": "fcc Pt", "PBEsol": -3.7, "RPBE": -3.7}, {"member": "fcc Rh", "PBEsol": -1.8, "r²SCAN": -1.9, "RPBE": -1.7}, {"member": "hcp Co", "RPBE": 0.5, "PBEsol": 0.1}, {"member": "hcp Ru", "PBEsol": -1.3, "r²SCAN": -1.2, "RPBE": -1.1}, {"member": "hcp Ti", "PBEsol": -2.0, "r²SCAN": -1.9, "RPBE": -1.8}]}]}